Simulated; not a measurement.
{"fragment": "CH2CHC", "formula": "C3H3", "face": "Ni(111)", "about": "Part of a network of reactions for the thermal atomic layer deposition of Ni on itself. The slab was cut from the crystal at rev-vdW-DF2's lattice (a = 3.497 Å), and is 6.1 Å thick, with its lowest 50% of atoms held. It's a magnet in rev-vdW-DF2, with up to 0.7 μB on an atom, and the learned potentials that proposed its structures take no spin. In rev-vdW-DF2's tests of this slab with Cl, CO and an adatom, a finer k-mesh than the energies' moved an energy of adsorption by up to 0.01 eV (0.8%), a wider cell (where the site was the same) by 0.007 eV (0.4%), and more held layers by 0.01 eV (0.6%), where the percentages are of those energies' mean size. r²SCAN+rVV10 makes the clean slab a stronger magnet than rev-vdW-DF2 does (0.81 μB an atom against 0.65), and can stand apart on it: counted from CH₄ and H₂, it puts a C atom 0.48 eV higher, against at most 0.13 on the pure metals without spin.", "method": "Plane-wave PAW DFT. rev-vdW-DF2 made the structures and vibrations, from starts that learned potentials proposed, and r²SCAN+rVV10, optB88-vdW and RPBE are single points on those structures. optB88-vdW is close kin to rev-vdW-DF2, so their agreement shows little, and RPBE has no dispersion, so it binds large fragments too weakly. A star marks what is adsorbed. Each fragment is alone in its cell on a clean face, where a film that grows is crowded and rough. Energies are electronic, with no zero-point energy unless they say so. The slab is Ni64, with its lowest 32 atoms held, in a cell of 0.85 nm² by 22.5 Å, with a dipole correction. Its k-mesh is 2×2 shifted for structures and 3×3 shifted for energies, which are extrapolated from a Gaussian smearing of 0.2 eV. Each energy had a search for lower electronic states. rev-vdW-DF2's also tested for a magnet, and the other methods have spin only where it found one. Free molecules and solids were relaxed in rev-vdW-DF2 too, in cells and meshes of their own, and each method has one cutoff for them and the slab. Atoms count as bonded within 1.22 times the sum of their covalent radii plus 0.1 Å, and hollows of different stacking aren't told apart. Wavenumbers are with the slab held still, so by the reduced mass the stretch of a bond to one of its atoms is too low, by up to about half where that atom is much the lighter.", "search": "The learned potential PET-MAD relaxed 112 starts, which were made by docking it at random sites. It then tried 64 changes to the lowest. Another learned potential relaxed 144 more starts. DFT relaxed 5 of the proposed structures.", "known_errors": ["Against 9 binding energies of H, O and small molecules on Ru, Rh and Ir, derived from measurements, the mean absolute error was 0.33 eV (29% of the mean size) in rev-vdW-DF2, 0.49 (43%) in r²SCAN+rVV10, 0.33 (29%) in optB88-vdW and 0.29 (25%) in RPBE. In rev-vdW-DF2, all of them were too strong. RPBE's error is mostly that of NH₃ and two alkanes, which it binds too weakly or not at all. In rev-vdW-DF2, 7 differences between them of over 0.2 eV (0.61 on average) were 25% off, and 100% had the right sign. So rev-vdW-DF2 missed our pass mark (0.2 eV and 25%, with differences under 50% off and 85% right in sign). Trends between faces are barely tested. No measured case had a halogen, a precursor or a large ligand, or was on Mo or a compound.", "A random 75 early fragments were searched again, about three times as hard and from another seed. In rev-vdW-DF2 that found a state over 0.1 eV lower (3% of a mean formation energy) in 6 of them, by at most 0.8 eV. The larger ones among them had had about 50 to 65 starts on PET-MAD, where later ones have 112."], "first_starts_that_became_something_else_on_PET-MAD": {"cyclo[CCH2CH]*": 1, "CH2CCH*": 1}, "formation_energy_eV": {"reaction": "3 CH4(g) → CH2CHC* + 4.5 H2(g)", "rev-vdW-DF2": 3.11, "r²SCAN+rVV10": 3.61, "optB88-vdW": 3.14, "RPBE": 4.27, "range": "1.16 eV, 33% of their mean size (0.50 eV without RPBE)", "signs": "agree"}, "in_rev-vdW-DF2": {"bonded": "C to 3 Ni; C to 1 Ni (×2)", "bonds_to_the_slab_Å": {"C1–Ni(s)": [1.84, 1.85, 1.91], "C2–Ni(s)": [2.11], "C4–Ni(s)": [2.0]}, "own_bonds_Å": {"C1–C2": 1.41, "C2–H3": 1.1, "C2–C4": 1.47, "C4–H5": 1.1, "C4–H6": 1.1}, "bader_charge_e": -0.49, "bader_charges_e": {"C1": -0.44, "C2": -0.07, "H3": 0.06, "C4": -0.13, "H5": 0.05, "H6": 0.03}, "work_function_eV": {"clean": 5.33, "with_it": 4.86}, "d_band_centre_of_the_bonded_atoms_when_clean_eV": -1.46, "moment_of_the_cell_μB": {"clean": 41.45, "with_it": 39.36}, "largest_move_of_a_slab_atom_Å": 0.19, "wavenumbers_cm-1": "106 223 300 363 419 503 540 587 762 919 971 1073 1159 1327 1384 2948 3000 3045", "poses_and_their_eV_above_it_on_the_structures_mesh": [["C to 3 Ni; C to 1 Ni (×2)", 0.0], ["C to 3 Ni; C to 1 Ni; C to 2 Ni", 0.01], ["C to 3 Ni; C to 1 Ni (×2)", 0.05], ["C to 3 Ni; C to 1 Ni; C to 2 Ni", 0.08]], "structure_Å": "C1 0.00 0.00 1.21; C2 0.45 -1.06 2.03; H3 -0.25 -1.61 2.67; C4 1.88 -1.34 2.12; H5 2.52 -0.48 2.36; H6 2.15 -2.24 2.69; Ni(s) -0.06 -1.50 0.04; Ni(s) -1.31 0.72 0.14; Ni(s) 1.16 0.79 0.01; Ni(s) 2.40 -1.46 0.19"}, "run_times": ["a search for a fragment's poses with the learned potential PET-MAD (70 atoms): 278 s on 16 vCPUs (AMD EPYC).", "relaxations with a learned potential, and not DFT (70 atoms): 14 s on one shared H100.", "rev-vdW-DF2 relaxation of a slab, 6 runs (64 to 70 atoms): 78 to 482 s each on 16 vCPUs (AMD EPYC, Intel Xeon).", "rev-vdW-DF2 single point on a slab, with a search for lower electronic states, 4 runs (64 to 70 atoms): 145 to 263 s each on 16 vCPUs (AMD EPYC, Intel Xeon).", "r²SCAN+rVV10 single point on a slab, with a search for lower electronic states, 2 runs (64 to 70 atoms): 498 to 550 s each on 16 vCPUs (AMD EPYC, Intel Xeon).", "optB88-vdW single point on a slab, with a search for lower electronic states, 2 runs (64 to 70 atoms): 158 to 167 s each on 16 vCPUs (AMD EPYC).", "RPBE single point on a slab, with a search for lower electronic states, 2 runs (64 to 70 atoms): 121 to 316 s each on 16 vCPUs (AMD EPYC, Intel Xeon).", "rev-vdW-DF2 force constants of an adsorbate by finite differences in the DFT code (70 atoms): 1,697 s on 16 vCPUs (Intel Xeon)."]}